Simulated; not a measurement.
{"formula": "Sb2Se2S", "space_group": "R3m", "property": "Pockels effect", "method": {"name": "r²SCAN perturbation theory for χ⁽²⁾, the Raman tensors and the Born charges, and r²SCAN+rVV10 finite displacements for the vibrations at Γ, in a clamped cell at 0 K and at low optical frequency", "program": "The DFT code, with our own scripts for combining those by Veithen, Gonze and Ghosez's formula", "known_error": "The error of these figures isn't known, since our tests against measurement counted no such run."}, "notes": ["The values leave out spin–orbit coupling.", "The remaining notes are on the crystal's structure and ground state.", "Without spin–orbit coupling, a narrow gap in r²SCAN+rVV10 of a compound of Sb, Te, Hg or Tl can be too wide as well as too narrow.", "With spin–orbit coupling a gap in r²SCAN+rVV10 is usually too narrow, so it needn't be nearer the real one than the gap without."], "caution": "Some of these results are doubtful; see the notes after them.", "structure": {"cell": {"a": 3.983, "c": 28.615}, "sites": [["Sb", "3a", 0, 0, 0], ["Sb", "3a", 0, 0, 0.2004], ["Se", "3a", 0, 0, 0.388], ["Se", "3a", 0, 0, 0.5997], ["S", "3a", 0, 0, 0.8189]], "relaxed_in": "r²SCAN+rVV10", "starting_structure": "a calculated one from the Alexandria database"}, "values": {"largest_r_pm_per_V": null, "largest_n3r_pm_per_V": null, "largest_n3r_over_the_permittivity_along_the_field_pm_per_V": null}, "ground_state": {"method": "r²SCAN+rVV10", "program": "dft", "energy_above_hull_meV_per_atom": 47, "magnetic_order": "none"}, "notes_on_the_results": {"notes": ["This run failed a check, so its figures are only in these notes, as calculated, and aren't given as values. In r²SCAN+rVV10 the least direct gap is only 0.52 eV, under our limit of 0.7 eV, below which a response of third order depends strongly on the gap, and may not be converged.", "The electrons' response keeps r²SCAN's own gap, which is about 0.5 eV on its k-mesh, though a mesh can miss the band edges. The cell is clamped, as above its acoustic resonances, so the part that a piezoelectric strain adds is left out.", "r in pm/V, with its electrons' and its ions' parts in brackets, and x along a and z along c: r₅₁ = −9.45 (−3.57, −5.88), r₃₃ = −6.02 (−2.87, −3.15), r₂₂ = −3.95 (−3.46, −0.49), r₁₃ = −1.49 (−1.89, +0.39), and symmetry gives the rest.", "The largest coefficient for any polarisation of the light and direction of the field is 12.1 pm/V, for light polarised at θ = 49° from z and φ = −30° from x, and a field at θ = 73° from z and φ = −30° from x. The clamped permittivity along that field is 218.", "Of that coefficient, taken as positive, the electrons give +5.93 pm/V and the ions +6.18. The ions' largest parts come from the vibrations at 48 cm⁻¹ (+8.15 pm/V, with its kinetic energy 79% on Sb and 21% on Se), 67 cm⁻¹ (−4.69 pm/V, with 49% on Sb, 34% on Se and 17% on S) and 176 cm⁻¹ (+3.31 pm/V, with 75% on S and 19% on Se).", "The electrons' refractive index n at low frequency is 4.841 for light polarised across c and 3.519 along it. A field E changes the refractive index n by −n³rE/2.", "The product n³r reaches 976 pm/V, for light polarised at θ = 65° from z and φ = −30° from x, and a field at θ = 78° from z and φ = −30° from x. There n is 4.492 and r is 10.8 pm/V, of which the electrons give +5.89 pm/V and the ions +4.87. The ions' largest parts come from the vibrations at 48 cm⁻¹ (+8.76 pm/V, with its kinetic energy 79% on Sb and 21% on Se) and 67 cm⁻¹ (−6.24 pm/V, with 49% on Sb, 34% on Se and 17% on S).", "The ratio of n³r to the clamped permittivity along the field reaches 18.5 pm/V, for light polarised at θ = 50° from z and φ = −30° from x, and a field at θ = 6° from z and φ = −30° from x. There n is 4.143, the clamped permittivity is 17.2, and r is 4.48 pm/V, of which the electrons give +2.82 pm/V and the ions +1.65. The ions' largest parts come from the vibrations at 256 cm⁻¹ (+0.95 pm/V, with its kinetic energy 73% on S and 24% on Sb) and 48 cm⁻¹ (+0.85 pm/V, with 79% on Sb and 21% on Se).", "The remaining notes are on the crystal's structure and ground state.", "Another structure of this formula, one from OQMD in space group R-3m, lies 23 meV per atom below the crystal."]}, "run_times": {"this_property": ["r²SCAN DFPT Raman tensors and χ⁽²⁾ with their ground state (5 atoms, 6×6×6 k-mesh, 16×16×16 k-mesh for the density and further k-points of its own for the field's response): 8.9 min on 16 vCPUs (Intel Xeon).", "r²SCAN+rVV10 finite-difference Γ-point phonons with their ground state, 2 runs (5 atoms): 59 s (392 k-points) and 1.7 min (1,350 k-points) on 16 vCPUs (AMD EPYC).", "r²SCAN DFPT permittivity and Born charges with their ground state (5 atoms, 392 k-points, 2,646-point k-mesh for the density and further k-points of its own for the field's response): 70 s on 16 vCPUs (AMD EPYC).", "Together these used 3.4 vCPU-hours."]}}